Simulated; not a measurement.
{"formula": "La2CuTiS5", "space_group": "Cmc2_1", "property": "phonon spectrum", "method": {"name": "harmonic phonons by finite displacements in r²SCAN", "program": "The DFT code for the forces and phonopy 4.13 for the interpolation, with our own scripts for the force constants and sums", "known_error": "In our tests of r²SCAN on magnetic insulators, mostly with a U, the highest optical frequency at Γ, without any longitudinal shift, was typically 1% from the measured one and at worst 35% (17 crystals), and the entropy, which lacks the spins' part, up to 22% too low (4)."}, "notes": ["The force constants are from frozen waves at 8 distinct wavevectors, on a superlattice that is at least 7 Å across.", "Its magnetic state has less symmetry than its space group, as has any distortion that comes with it, which can split modes, and where it makes two kinds of one named point, the softer is listed.", "The LO–TO splitting is from Born charges and ε∞ found by perturbation theory with PBEsol+U, on the crystal as relaxed in PBEsol+U, with a U of 4 eV on Ti, so the longitudinal modes and the highest frequency are less sure than the rest.", "The optical frequencies at Γ are without the shift of the longitudinal modes.", "On a superlattice under 10 Å across the displacements may be off by 5% or more, since it has few of the long waves on which they rest.", "The sums over the modes are given whether or not the crystal survives to each temperature, and leave out anharmonicity, thermal expansion and the spins' part.", "An instability between the calculated wavevectors could be missed, as could a weak one to a uniform strain.", "The Debye temperature is that of a Debye spectrum with the same mean frequency, and can lie far from the usual one, which rests on the sound waves.", "The dispersion's lines are in the reciprocal axes of the conventional cell, and run from Γ up to the wave that doubles the primitive cell. A point with * is interpolated, which is least sure for the lowest branches, and can make a real mode imaginary. At ζ = 0 the longitudinal modes have their shift for that direction. On a superlattice under 10 Å across, a low mode with * can be off by half or more, as one was in our test of HfVGe. The moments make some equivalent directions unlike. Each line is only one of those, and its indices don't say which.", "Wavevectors q are in the reciprocal axes of the conventional cell. After ≡ comes the shortest equivalent one.", "The remaining notes are on the crystal's structure and ground state.", "r²SCAN can choose the wrong magnetic order, or give one to a crystal that really has none."], "caution": "The crystal's structure or ground state is in some doubt; see the notes after the results.", "structure": {"cell": {"a": 3.908, "b": 16.566, "c": 11.48}, "sites": [["La", "4a", 0, 0.1168, 0], ["La", "4a", 0, 0.128, 0.3845], ["Cu", "4a", 0, 0.434, 0.2494], ["Ti", "4a", 0, 0.1914, 0.6823], ["S", "4a", 0, 0.0513, 0.6478], ["S", "4a", 0, 0.2922, 0.036], ["S", "4a", 0, 0.3055, 0.3294], ["S", "4a", 0, 0.3474, 0.6887], ["S", "4a", 0, 0.4983, 0.9208]], "relaxed_in": "r²SCAN", "starting_structure": "a calculated one from the Alexandria database"}, "values": {"has_imaginary_modes": false, "highest_frequency_cm-1": 369, "optical_frequencies_at_gamma_cm-1": [52, 66, 66, 72, 78, 78, 91, 94, 95, 99, 109, 110, 122, 126, 126, 127, 136, 145, 151, 159, 176, 203, 205, 213, 213, 216, 218, 223, 224, 229, 231, 233, 235, 239, 252, 254, 255, 261, 263, 268, 272, 282, 283, 290, 294, 297, 300, 328, 328, 346, 346], "highest_longitudinal_frequency_at_gamma_cm-1": 369, "frequencies_at_zone_boundary_cm-1": {"q = (1, 0, 0) ≡ (0, 1, 0)": [36, 52, 56, 56, 74, 74, 74, 77, 80, 83, 86, 95, 96, 100, 103, 114, 127, 128, 130, 136, 154, 159, 159, 170, 205, 205, 207, 207, 220, 220, 224, 225, 225, 232, 234, 241, 245, 247, 249, 252, 259, 263, 270, 279, 286, 286, 294, 297, 309, 316, 326, 327, 364, 367], "q = (0, 0, 1/2)": [36, 36, 45, 45, 70, 70, 78, 78, 82, 82, 91, 91, 95, 95, 112, 112, 126, 126, 132, 132, 149, 149, 179, 179, 204, 204, 213, 213, 220, 220, 223, 223, 231, 231, 236, 236, 255, 255, 258, 258, 263, 263, 273, 273, 281, 281, 295, 295, 296, 296, 328, 328, 347, 347], "q = (1, 0, 1/2) ≡ (0, 1, 1/2)": [54, 54, 60, 60, 69, 69, 71, 71, 89, 89, 92, 92, 99, 99, 102, 102, 128, 128, 128, 128, 156, 156, 167, 167, 205, 205, 207, 207, 218, 218, 222, 222, 229, 229, 238, 238, 248, 248, 258, 258, 258, 258, 272, 272, 287, 287, 296, 296, 313, 313, 327, 327, 361, 361], "q = (1/2, 1/2, 0)": [72, 75, 80, 83, 88, 88, 90, 92, 99, 102, 107, 108, 111, 114, 134, 136, 148, 156, 158, 159, 160, 163, 177, 185, 205, 206, 210, 212, 216, 217, 222, 224, 226, 229, 237, 239, 244, 245, 251, 251, 258, 261, 265, 267, 274, 274, 287, 294, 299, 313, 317, 324, 336, 339], "q = (1/2, 1/2, 1/2)": [74, 74, 82, 82, 88, 88, 91, 91, 102, 102, 109, 109, 110, 110, 132, 132, 150, 150, 160, 160, 166, 166, 180, 180, 206, 206, 212, 212, 215, 215, 224, 224, 225, 225, 237, 237, 243, 243, 253, 253, 262, 262, 266, 266, 273, 273, 289, 289, 306, 306, 322, 322, 338, 338]}, "dispersion_cm-1": {"(ζ, 0, 0)": {"ζ = 0": [0, 0, 0, 52, 66, 66, 72, 78, 80, 91, 94, 95, 99, 109, 110, 122, 126, 127, 127, 136, 145, 151, 159, 176, 205, 207, 213, 213, 216, 218, 223, 227, 229, 233, 235, 239, 244, 254, 255, 261, 263, 268, 272, 282, 283, 290, 294, 297, 300, 307, 328, 328, 346, 346], "ζ = 1/2*": [73, 75, 80, 83, 88, 89, 89, 92, 98, 103, 107, 109, 111, 114, 134, 136, 147, 155, 158, 160, 162, 163, 178, 184, 204, 208, 210, 211, 217, 220, 221, 224, 225, 226, 237, 243, 245, 245, 249, 251, 256, 264, 266, 268, 269, 275, 289, 293, 299, 313, 316, 324, 337, 339], "ζ = 1": [36, 52, 56, 56, 74, 74, 74, 77, 80, 83, 86, 95, 96, 100, 103, 114, 127, 128, 130, 136, 154, 159, 159, 170, 205, 205, 207, 207, 220, 220, 224, 225, 225, 232, 234, 241, 245, 247, 249, 252, 259, 263, 270, 279, 286, 286, 294, 297, 309, 316, 326, 327, 364, 367]}, "(0, ζ, 0)": {"ζ = 0": [0, 0, 0, 52, 66, 66, 72, 78, 78, 91, 95, 99, 102, 109, 110, 122, 126, 126, 127, 136, 151, 152, 159, 179, 203, 205, 213, 216, 218, 218, 224, 229, 229, 231, 233, 235, 240, 252, 255, 255, 261, 263, 268, 282, 283, 284, 294, 297, 300, 309, 328, 330, 346, 369], "ζ = 1/2*": [24, 29, 48, 58, 66, 68, 73, 76, 77, 87, 88, 97, 101, 108, 111, 117, 124, 127, 127, 137, 149, 159, 160, 174, 204, 205, 210, 211, 217, 220, 224, 227, 229, 232, 234, 239, 241, 246, 252, 253, 263, 265, 270, 279, 281, 286, 294, 297, 307, 311, 326, 329, 354, 369], "ζ = 1": [36, 52, 56, 56, 74, 74, 74, 77, 80, 83, 86, 95, 96, 100, 103, 114, 127, 128, 130, 136, 154, 159, 159, 170, 205, 205, 207, 207, 220, 220, 224, 225, 225, 232, 234, 241, 245, 247, 249, 252, 259, 263, 270, 279, 286, 286, 294, 297, 309, 316, 326, 327, 364, 367]}, "(0, 0, ζ)": {"ζ = 0": [0, 0, 0, 55, 66, 66, 74, 78, 78, 91, 94, 99, 100, 110, 110, 122, 126, 126, 127, 136, 145, 151, 171, 176, 203, 205, 213, 213, 216, 222, 223, 224, 231, 231, 233, 239, 252, 254, 255, 261, 263, 267, 272, 274, 282, 283, 290, 294, 297, 301, 328, 328, 346, 347], "ζ = 1/4*": [18, 24, 37, 50, 60, 72, 77, 78, 78, 92, 92, 98, 98, 99, 110, 117, 126, 127, 129, 135, 147, 151, 174, 179, 203, 205, 213, 213, 217, 223, 223, 223, 231, 232, 233, 239, 254, 255, 255, 261, 262, 265, 272, 274, 281, 282, 292, 295, 297, 299, 328, 328, 346, 347], "ζ = 1/2": [36, 36, 45, 45, 70, 70, 78, 78, 82, 82, 91, 91, 95, 95, 112, 112, 126, 126, 132, 132, 149, 149, 179, 179, 204, 204, 213, 213, 220, 220, 223, 223, 231, 231, 236, 236, 255, 255, 258, 258, 263, 263, 273, 273, 281, 281, 295, 295, 296, 296, 328, 328, 347, 347]}}, "density_of_states": {"bin_width_cm-1": 20, "percent_of_modes": [0, 0, 2, 6, 11, 8, 5, 6, 5, 0, 11, 11, 8, 9, 5, 4, 4, 2, 0]}, "mean_frequency_cm-1": 194, "mean_frequency_by_element_cm-1": {"La": 110, "Cu": 132, "Ti": 195, "S": 240}, "debye_temperature_of_the_mean_frequency_K": 372, "widest_gap_cm-1": 11, "branch_groups": [{"branches": 24, "range_cm-1": [0, 186], "kinetic_energy_percent": {"La": 47, "Cu": 20, "S": 18, "Ti": 15}}, {"branches": 30, "range_cm-1": [197, 369], "kinetic_energy_percent": {"S": 86}}], "zero_point_energy_meV_per_atom": 36.1, "vibrational_free_energy_meV_per_atom": {"50 K": 36, "100 K": 33, "200 K": 16, "298 K": -11, "600 K": -135, "1000 K": -359}, "vibrational_entropy_J_per_K_mol_atoms": {"50 K": 2.8, "100 K": 9.4, "200 K": 21.7, "298 K": 30.5, "600 K": 47.2, "1000 K": 59.8}, "isochoric_heat_capacity_J_per_K_mol_atoms": {"50 K": 5.9, "100 K": 13.9, "200 K": 20.9, "298 K": 22.9, "600 K": 24.4, "1000 K": 24.8}, "isochoric_specific_heat_at_298_K_J_per_g_K": 0.376, "mean_on_site_force_constant_N_per_m": {"La": 117, "Cu": 83, "Ti": 122, "S": 116}, "rms_displacement_along_one_axis_at_298_K_Å": {"La": 0.084, "Cu": 0.106, "Ti": 0.085, "S": 0.085}, "rms_displacement_along_one_axis_at_0_K_Å": {"La": 0.036, "Cu": 0.049, "Ti": 0.046, "S": 0.05}, "rms_displacement_by_axis_at_298_K_Å": {"La": {"a": 0.07, "b": 0.088, "c": 0.092}, "Cu": {"a": 0.111, "b": 0.107, "c": 0.1}, "Ti": {"a": 0.089, "b": 0.082, "c": 0.085}, "S": {"a": 0.083, "b": 0.084, "c": 0.089}}}, "ground_state": {"method": "r²SCAN", "program": "dft", "energy_above_hull_meV_per_atom": 14, "magnetic_order": "antiferromagnetic"}, "notes_on_the_results": {"notes": ["The zone's boundary is listed only where a wave doubles the cell. The softest mode there has 70% of its kinetic energy on La and 19% on S, and moves the atoms mostly along c. La moves furthest.", "The forces are those of its calculated antiferromagnetic order at 0 K.", "The remaining notes are on the crystal's structure and ground state.", "Without a U, the gap in r²SCAN of a compound with moments on an open d shell can be several times too narrow."]}, "run_times": {"this_property": ["r²SCAN single point, 244 runs (spin-polarised): from 86 s (36 atoms, 80 k-points) to 16 min (72 atoms, 40 k-points) on 16 vCPUs, summing to 21 h.", "PBEsol+U single point, 2 runs (36 atoms, 12 k-points, spin-polarised): 79 to 80 s each on 4 vCPUs (Intel Xeon).", "PBEsol+U single point, 2 runs (36 atoms, spin-polarised): 45 s (60 k-points) and 63 s (64 k-points) on 16 vCPUs (AMD EPYC).", "PBEsol+U search for the lowest filling of the orbitals (36 atoms, 4 k-points, spin-polarised, light settings): 4.1 min on 4 vCPUs (AMD EPYC).", "PBEsol+U relaxation (36 atoms, 36 k-points, spin-polarised, 7 steps): 67 s on 16 vCPUs (AMD EPYC).", "PBEsol+U single point with band energies, 3 runs (36 atoms, 60 k-points, spin-polarised): from 66 s (bands at 32 k-points) to 2.0 min (bands at 10 k-points) on 16 vCPUs, summing to 4.7 min.", "PBEsol+U DFPT permittivity and Born charges with their ground state (36 atoms, 60 k-points, further k-points of its own for the field's response, spin-polarised): 25 min on 16 vCPUs (Intel Xeon).", "phonopy, phonon spectrum and thermal properties from given force constants (18 atoms): 4 s on 4 vCPUs (AMD EPYC).", "phonopy, phonon density of states from given force constants (18 atoms): 2 s on 4 vCPUs (AMD EPYC).", "phonopy, phonon dispersion from given force constants (18 atoms): 2 s on 4 vCPUs (AMD EPYC).", "Together these used 352 vCPU-hours."]}}